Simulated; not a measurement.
{"formula": "Pt3GaB", "space_group": "R32", "property": "orbital make-up of the electronic states", "method": {"name": "r²SCAN, with Löwdin's projections of the states", "program": "our DFT code", "known_error": "In our tests on 61 crystals, our DFT code and VASP agreed within 0.05 eV on a centre and 1 point on a share nine times in ten, but another choice of orbitals often changes a share by 10 to 60% of itself, and typically moves a centre by 0.1 eV, or by 0.3 for an early metal's d and 0.7 for a metal's p."}, "notes": ["Our DFT code projects the states on free atoms' orbitals, made orthogonal by Löwdin's method, and our own script averages over energy, so counts and shares are approximate.", "A shell's centre is the mean energy of the middle 80% of its filled states, over all its element's atoms, and its marks are the means around their 10% and 90% points. Its count includes its share of the bonds, so a formally empty shell has one too.", "Energies are from the Fermi level, and states are counted down to −12 eV, or −17 for Ga 4s, Ga 4p and B 2p. A shell may have gaps between its marks, so its centre is a mean and needn't be a level. Weight in a distant band can pull a mark far out, and the centre too.", "Densities of states are of both spins, and are converged to about 5%, except beside narrow peaks and in dips. Those at the Fermi level are averaged over about 0.1 eV, so beside a steep edge they take in its tail.", "The rest of the states lies in shells that aren't named, such as most elements' outer s, or in no orbital, as between the atoms. Most metals' empty p shells aren't projected on, so their neighbours' counts and shares take in part of that weight.", "These states are calculated without spin–orbit coupling, which would split Pt 5d."], "structure": {"cell": {"a": 5.584, "c": 16.287}, "sites": [["Pt", "18f", 0.0025, 0.44, 0.0861], ["Ga", "6c", 0, 0, 0.1123], ["B", "6c", 0, 0, 0.3324]], "relaxed_in": "r²SCAN", "starting_structure": "a calculated one from the Alexandria database"}, "values": {"filled_shells": {"Pt 5d": {"electrons_per_atom": 8.9, "centre_eV": -4.0, "lower_mark_eV": -6.8, "upper_mark_eV": -1.7}, "Ga 4s": {"electrons_per_atom": 1.3, "centre_eV": -6.95, "lower_mark_eV": -9.1, "upper_mark_eV": -1.6}, "Ga 4p": {"electrons_per_atom": 2.0, "centre_eV": -4.23, "lower_mark_eV": -8.0, "upper_mark_eV": -0.9}, "B 2p": {"electrons_per_atom": 2.4, "centre_eV": -5.63, "lower_mark_eV": -8.0, "upper_mark_eV": -1.6}}, "states_at_the_fermi_level_per_eV_per_atom": 0.23, "mean_states_per_eV_per_atom_in_ranges_from_the_fermi_level": {"−1.5 to 0 eV": 0.39, "−0.3 to 0 eV": 0.29, "0 to 0.3 eV": 0.26, "0 to 1.5 eV": 0.32}, "shares_at_the_fermi_level_percent": {"Pt 5d": 46, "B 2p": 19, "Ga 4p": 18, "Ga 4s": 3, "the rest": 13}, "states_at_the_fermi_level_per_eV_per_atom_of_its_element": {"Pt 5d": 0.18, "Ga 4s": 0.036, "Ga 4p": 0.21, "B 2p": 0.22}}, "ground_state": {"method": "r²SCAN", "program": "our DFT code", "energy_above_hull_meV_per_atom": 10, "magnetic_order": "none"}, "notes_on_the_results": {"notes": ["Within 1.5 eV of the Fermi level the density of states, per eV and atom and averaged over about 0.1 eV, is highest (0.61) at −1.35 eV. Within 1.5 eV of the Fermi level it is lowest (0.23) at +0.05 eV."]}, "run_times": {"this_property": ["Our DFT code, r²SCAN single point with density of states (10 atoms, 8×8×8 k-mesh, 14×14×14 k-mesh for the density of states): 32 s on 16 vCPUs (AMD EPYC)."]}}